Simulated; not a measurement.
{"formula": "LaY2Pt9", "space_group": "R-3m", "property": "Bader charges", "method": {"name": "r²SCAN, with Bader's analysis of the density", "program": "our DFT code", "known_error": "In our tests on over 100 crystals, our DFT code's and VASP's mean charges of an element differed by 0.01 e in the median, and by about 0.3 e at most, in perchlorates, where our DFT code's match a calculation with all the electrons."}, "notes": ["Sites are numbered by element in the order of the structure's list, and are given only where an element's atoms differ by 0.05 e or more.", "A Bader charge is not an oxidation state: in a salt it's usually smaller, and in an alloy it also counts how the atoms share the space.", "Our own script averages the atoms' charges, and gives any maximum of the density on a bond between two like atoms of a non-metal or metalloid to those atoms.", "Electrons between the atoms, as in an electride, count as an atom's unless the density has a maximum there.", "The values leave out spin–orbit coupling."], "structure": {"cell": {"a": 5.412, "c": 26.425}, "sites": [["La", "3a", 0, 0, 0], ["Y", "6c", 0, 0, 0.1406], ["Pt", "3b", 0, 0, 0.5], ["Pt", "6c", 0, 0, 0.3329], ["Pt", "18h", 0.1642, 0.8358, 0.2474]], "relaxed_in": "r²SCAN", "starting_structure": "a calculated one from the Alexandria database"}, "values": {"mean_charges_e": {"La": 1.71, "Y": 1.83, "Pt": -0.6}, "charges_of_unlike_sites_e": {"Pt1": -0.68, "Pt2": -0.45, "Pt3": -0.63}, "mean_basin_volumes_Å3": {"La": 20.1, "Y": 14.5, "Pt": 19.4}}, "ground_state": {"method": "r²SCAN", "program": "our DFT code", "energy_above_hull_meV_per_atom": 13, "magnetic_order": "none"}, "run_times": {"this_property": ["Our DFT code, r²SCAN single point with Bader charges (12 atoms, 500 k-points): 44 s on 4 vCPUs (AMD EPYC)."]}}